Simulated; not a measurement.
{"formula": "ScF3", "space_group": "P6/mmm", "property": "electric field gradients and quadrupole couplings", "method": {"name": "r²SCAN", "program": "dft", "known_error": "In our tests on 74 crystals, 83 quadrupole couplings of various elements lay typically 10% from the measured ones, and within 25% four times in five, though small ones can be far off."}, "notes": ["The gradients are for atoms at rest. Vzz is the tensor's principal value of largest size. A coupling is the size of eQVzz/h, for the isotope's tabulated quadrupole moment Q (Stone, IAEA, INDC(NDS)-0833, 2021). A site's number counts its element's sites in the structure's order.", "The remaining notes are on the crystal's structure and ground state.", "A real form can lie above another if it is made at high pressure or temperature. DFT can also misrank two forms, as r²SCAN puts rutile above anatase, and hcp Co above bcc.", "The gap of a halide in r²SCAN is typically 25 to 35% too narrow, by our tests."], "caution": "Some of these results are doubtful; see the notes after them.", "structure": {"cell": {"a": 7.832, "c": 4.031}, "sites": [["Sc", "3f", 0.5, 0, 0], ["F", "3g", 0.5, 0, 0.5], ["F", "6l", 0.2141, 0.4282, 0]], "relaxed_in": "r²SCAN", "starting_structure": "a measured one from the Crystallography Open Database"}, "values": {"sites": {"Sc": {"Vzz_1e21_V_per_m2": 0.7, "asymmetry": 0.98, "isotope": "45Sc", "quadrupole_coupling_size_MHz": 3.74, "highest_NQR_line_MHz": 0.719}, "F1": {"Vzz_1e21_V_per_m2": 5.83, "asymmetry": 0.04}, "F2": {"Vzz_1e21_V_per_m2": 5.42, "asymmetry": 0.1}}}, "ground_state": {"method": "r²SCAN", "program": "dft", "energy_above_hull_meV_per_atom": 9, "magnetic_order": "none"}, "notes_on_the_results": {"notes": ["Where the asymmetry is near 1, Vzz's sign and axis say little.", "The remaining notes are on the crystal's structure and ground state.", "The crystal lies 9 meV per atom above another structure of this formula, a measured one (COD 4127282) in space group Pm-3m."]}, "run_times": {"this_property": ["r²SCAN single point with electric field gradients (12 atoms, 225 k-points): 5 s on 4 vCPUs (AMD EPYC)."]}}